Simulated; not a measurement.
{"formula": "Ba5Ta4O15", "space_group": "P-3m1", "property": "the electronic and static permittivities, Born charges and optical vibrations at Γ", "method": {"name": "a repeat of the dielectric response, starting from the crystal as relaxed in r²SCAN", "program": "VASP 6.6.1", "run_in": "r²SCAN", "the_first_calculation_was_run_in": "r²SCAN", "as_run": ["VASP calculated the response to a field from finite fields, and the vibrations at Γ from displacements in r²SCAN, for the crystal as our DFT code relaxed it."], "by_quantity": ["birefringence: r²SCAN, of the electrons alone, at long wavelengths; in size", "refractive index: r²SCAN, of the electrons alone, at long wavelengths"], "the_first_calculation_in_general": "Perturbation theory gives the electronic permittivity and, except in most magnets, the Born charges. Where it can't take the ground state's functional, another stands in. Harmonic vibrations give the ions' part. Against measurements, r²SCAN's electronic permittivity was typically 5% off (HSE06's 2%), at worst 31% high or 66% low, and the top frequency 3%. Across 120 crystals, r²SCAN's static permittivity was typically 4% off below 20, and 21% above. Our DFT code gives the electrons' response and force constants. A repeat uses VASP. Our own scripts take slopes where runs give only forces or Berry phases, impose symmetry and sum rules, find the modes, and apply Gonze and Lee's formulas.", "caveats": ["VASP's response to a field is on a fixed k-mesh, and unlike our DFT code's has no test of its own error."]}, "notes": ["VASP calculated the response to a field from finite fields, and the vibrations at Γ from displacements in r²SCAN, for the crystal as our DFT code relaxed it.", "VASP's response to a field is on a fixed k-mesh, and unlike our DFT code's has no test of its own error. We set its finite fields up to 2.5 times as strong as those from which VASP warns of tunnelling."], "values": {"electronic_permittivity": 4.37, "static_permittivity": 36.7, "refractive_index": 2.091, "birefringence": 0.107, "lowest_optical_vibration_at_Γ_in_cm⁻¹": 67, "highest_vibration_at_Γ_without_the_longitudinal_shift_in_cm⁻¹": 873, "highest_vibration_at_Γ_with_the_longitudinal_shift_in_cm⁻¹": 878}, "structure": {"cell": {"a": 5.8, "c": 11.85}, "sites": [["Ba", "1a", 0, 0, 0], ["Ba", "2d", "1/3", "2/3", 0.2114], ["Ba", "2d", "1/3", "2/3", 0.5681], ["Ta", "2c", 0, 0, 0.3137], ["Ta", "2d", "1/3", "2/3", 0.8962], ["O", "3e", 0.5, 0, 0], ["O", "6i", 0.1633, 0.8367, 0.3859], ["O", "6i", 0.1689, 0.8311, 0.8093]], "relaxed_in": "r²SCAN", "starting_structure": "a measured one from the Crystallography Open Database"}, "notes_on_the_results": {"notes": ["Electronic permittivity ε∞, with the ions held: 4.52 in the plane of a and b and 4.08 along c, with a mean of 4.37. Well below the gap and above the vibrations, the mean gives a refractive index of 2.091, and the birefringence is 0.107, with the lower index for a field along c.", "Born charges in e, as means over directions, with their range over an element's sites: Ba +2.64 to +3.08, Ta +5.73 to +6.95, O −2.91 to −2.40.", "Static permittivity, with the ions free and the cell held: 45.8 in the plane of a and b and 18.5 along c, with a mean of 36.7. Of the 32.3 that the ions add to the mean, 10.5 comes from the vibration at 188 cm⁻¹ (kinetic energy 55% O and 43% Ta), 6.53 from that at 67 cm⁻¹ (74% Ba and 17% Ta) and 6.41 from that at 136 cm⁻¹ (62% Ba, 23% O and 15% Ta). The polar vibrations' mean frequency, weighted by what each adds and taken over inverse squares, is 114 cm⁻¹.", "Optical vibrations at Γ, without the longitudinal shift, run from 67 to 873 cm⁻¹, and number 69. The lowest one's kinetic energy is 74% Ba and 17% Ta, and the highest one's 98% O. With the field that a long polar wave brings, the highest frequency in any direction is 878 cm⁻¹."]}, "run_times": {"this_calculation": ["VASP, r²SCAN finite-field permittivity and Born charges with their ground state (24 atoms, 32 k-points): 2.0 h on 16 vCPUs (AMD EPYC).", "VASP, r²SCAN forces in one displaced cell for Γ phonons, 22 runs (24 atoms, 36 k-points): 1.9 to 5.2 min each on 16 vCPUs, summing to 73 min.", "Together these used 52 vCPU-hours."]}}